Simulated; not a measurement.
{"step": "SiH2Cl2* → SiHCl2* + H*", "face": "CoSi₂(111)", "about": "Part of a network of reactions for the thermal atomic layer deposition of CoSi2 on itself. The slab was cut from the crystal at rev-vdW-DF2's lattice (a = 5.349 Å), and is 10.7 Å thick, with its lowest 50% of atoms held and Si outermost. In rev-vdW-DF2 it had the lowest surface energy of 18 endings of 9 low-index faces that aren't polar, each in its smallest cell, at chemical potentials midway between those of the film's equilibria with its two neighbouring solids. In rev-vdW-DF2's tests of this slab with Cl, CO and an adatom, a finer k-mesh than the energies' moved an energy of adsorption by up to 0.02 eV (1.6%), a wider cell (where the site was the same) by 0.01 eV (1.2%), and more held layers by 0.09 eV (7.5%), where the percentages are of those energies' mean size.", "method": "Plane-wave PAW DFT in our DFT code. rev-vdW-DF2 made the structures and vibrations, from starts that learned potentials proposed, and r²SCAN+rVV10, optB88-vdW and RPBE are single points on those structures. optB88-vdW is close kin to rev-vdW-DF2, so their agreement shows little, and RPBE has no dispersion, so it binds large fragments too weakly. A star marks what is adsorbed. Each fragment is alone in its cell on a clean face, where a film that grows is crowded and rough. Energies are electronic, with no zero-point energy unless they say so. The slab is Co36Si72, with its lowest 54 atoms held, in a cell of 1.12 nm² by 30 Å, with a dipole correction. Its k-mesh is 2×2 shifted for structures and 3×3 shifted for energies, which are extrapolated from a Gaussian smearing of 0.2 eV. Each energy had a search for lower electronic states. rev-vdW-DF2's also tested for a magnet, and the other methods have spin only where it found one. Wavenumbers are with the slab held still, so by the reduced mass the stretch of a bond to one of its atoms is too low, by up to about half where that atom is much the lighter. Reactants and products are each at their lowest found, and apart, from runs that aren't among those timed here. For a metal complex that any cycle doses, a whole silane, H2, O2, O3 and N2O, that is only among the forms in which it lands from the gas. Free molecules and solids were relaxed in rev-vdW-DF2 too, in cells and meshes of their own, and each method has one cutoff for them and the slab. Atoms count as bonded within 1.22 times the sum of their covalent radii plus 0.1 Å, and hollows of different stacking aren't told apart.", "search": "The learned potential PET-MAD began 18 scans and 40 guesses with the bonds half made, and refined the lowest, which it also tried at 24 other places. Another learned potential climbed from 32 copies of the lowest tops. DFT tried 3 of the lowest paths, and a lower one may exist. Moves between sites and conformers are taken to be faster than the step. One calculator jumped between all these structures, which is the likely cause of any warning on its trajectory's energy.", "known_errors": ["Against 15 barriers of small molecules on Ru, Rh, Ir and NiAl, derived from measurements (three are those of functionals that match molecular beams, one of them RPBE), the mean absolute error was 0.41 eV (46% of the mean size) in rev-vdW-DF2, 0.50 (55%) in r²SCAN+rVV10, 0.35 (39%) in optB88-vdW and 0.16 (18%) in RPBE. On average rev-vdW-DF2 put the 7 from the gas 0.56 eV (77%) too low, the 5 splittings on the surface 0.29 eV (31%) too low and the 3 recombinations 0.28 eV (22%) too high. In rev-vdW-DF2, 29 differences between them of over 0.2 eV (0.87 on average) were 58% off, and 86% had the right sign. So rev-vdW-DF2 missed our pass mark (0.2 eV and 25%, with differences under 50% off and 85% right in sign). RPBE met it. Trends between faces are barely tested. No measured case had a halogen, a precursor or a large ligand, or was on Mo or a silicide.", "A random 162 steps were searched again on PET-MAD alone, about three times as hard and from another seed. In rev-vdW-DF2 its top was over 0.1 eV lower (about 14% of a typical barrier) in 24, and that much higher in 11. Only 10 of the lower ones were converged saddles that lead to the products, and those were at most 0.5 eV lower.", "As a test of the program alone, VASP made r²SCAN+rVV10 single points on the same structures for 1099 steps of smaller fragments without spin. Its barriers differed from our DFT code's by a mean 0.004 eV (0.6% of their mean size), and by at most 0.03."], "outcome": "The top is a saddle that was converged on DFT's forces, with a negative curvature along its mode. DFT relaxations from its two sides gave the structures before and after it. Those could stop at 0.05 eV/Å, so either may be a shelf and no true minimum. The saddle's mode hardly changes the reacting Si–H distance, so it's mainly another motion, such as a turn, a slide or an approach to the slab.", "top_above_the_reactants_eV": {"rev-vdW-DF2": 0.35, "r²SCAN+rVV10": 0.26, "optB88-vdW": 0.4, "RPBE": 0.36, "range": "0.14 eV, 41% of their mean size (0.14 eV without RPBE)"}, "top_above_the_free_molecule_eV": {"rev-vdW-DF2": -0.01, "r²SCAN+rVV10": -0.1, "optB88-vdW": -0.04, "RPBE": 0.55, "range": "0.65 eV, 371% of their mean size (0.09 eV without RPBE)", "signs": "differ, but only by RPBE's"}, "reaction_energy_eV": {"rev-vdW-DF2": -1.04, "r²SCAN+rVV10": -1.28, "optB88-vdW": -0.88, "RPBE": -0.76, "range": "0.52 eV, 53% of their mean size (0.40 eV without RPBE)", "signs": "agree"}, "rates": {"about": "By transition-state theory, at kT/h over the highest in free energy of the top and the two sides, with no tunnelling, diffusion or count of equivalent paths. Where two fragments meet, a constant is per site, and is to be multiplied by both coverages. The adsorbate's atoms vibrate harmonically on a rigid slab, with imaginary modes and those under 50 cm⁻¹ raised to that, which understates the entropy of what is loosely bound.", "°C": [200, 300, 400], "forward": {"rev-vdW-DF2_zero_point_change_to_the_top_eV": -0.04, "rev-vdW-DF2_prefactor_over_the_top_at_300_°C_per_s": "1.4e+12", "log10_rate_constant_per_s": {"rev-vdW-DF2": [8.9, 9.4, 9.9], "r²SCAN+rVV10": [9.8, 10.2, 10.5], "optB88-vdW": [8.2, 8.9, 9.4], "RPBE": [8.7, 9.3, 9.7], "range": [1.6, 1.3, 1.1], "range_without_RPBE": [1.6, 1.3, 1.1]}}, "backward": {"rev-vdW-DF2_zero_point_change_to_the_top_eV": 0.01, "rev-vdW-DF2_prefactor_over_the_top_at_300_°C_per_s": "1.8e+13", "log10_rate_constant_per_s": {"rev-vdW-DF2": [-1.7, 1.0, 2.8], "r²SCAN+rVV10": [-3.2, -0.3, 1.7], "optB88-vdW": [-0.5, 1.9, 3.6], "RPBE": [1.1, 3.3, 4.8], "range": [4.3, 3.6, 3.1], "range_without_RPBE": [2.7, 2.2, 1.9]}}, "from_the_gas": {"about": "Of an ideal gas that is trapped at every collision, and then either leaves or takes this step, on 15 sites a nm².", "collisions_per_site_and_s_at_10_Pa": [8000.0, 7300.0, 6700.0], "log10_chance_per_collision": {"rev-vdW-DF2": [-3.7, -3.5, -3.4], "r²SCAN+rVV10": [-2.6, -2.7, -2.7], "optB88-vdW": [-3.4, -3.3, -3.2], "RPBE": [-9.6, -8.4, -7.6], "range": [7.0, 5.7, 4.9], "range_without_RPBE": [1.1, 0.8, 0.7]}}}, "in_rev-vdW-DF2": {"apart": {"SiH2Cl2*": "no bond to the slab", "SiHCl2*": "Si to 1 Co and 2 Si", "H*": "H to 1 Co and 1 Si"}, "along_the_path": {"before": {"eV_against_the_top_on_the_structures_mesh": -0.29, "parting_Si2–H4_Å": 1.49, "bonded": "no bond to the slab"}, "top": {"eV_against_the_top_on_the_structures_mesh": 0.0, "parting_Si2–H4_Å": 1.52, "bonded": "no bond to the slab"}, "after": {"eV_against_the_top_on_the_structures_mesh": -0.78, "parting_Si2–H4_Å": 2.08, "bonded": "Si to 1 Co and 2 Si; H to 1 Co and 1 Si"}}, "at_the_top": {"bonds_to_the_slab_Å": "none, and the nearest contact is 2.09 Å", "own_bonds_Å": {"Cl1–Si2": 2.05, "Si2–H3": 1.48, "Si2–H4": 1.52, "Si2–Cl5": 2.05}, "bader_charge_e": -0.02, "bader_charges_e": {"Cl1": -0.74, "Si2": 2.69, "H3": -0.62, "H4": -0.62, "Cl5": -0.73}, "work_function_eV": {"clean": 5.15, "with_it": 5.09}, "largest_move_of_a_slab_atom_Å": 0.11, "wavenumbers_cm-1": "45i 1 11 15 48 95 171 492 562 570 664 782 830 1782 2191", "structure_Å": "Cl1 0.00 0.00 3.69; Si2 -1.66 -0.90 2.90; H3 -2.81 0.04 2.89; H4 -1.30 -1.34 1.49; Cl5 -2.16 -2.60 3.94"}}, "notes": ["SiH2Cl2* is taken as it lands from the gas, with no full bond from its Si to the slab. A form with one may be much lower, and may be the one in which it lands on another face.", "In RPBE the reactant lies above the free molecule at this structure, so that method's rates here mean little."], "run_times": ["a search for a fragment's poses with the learned potential PET-MAD (113 atoms): 356 s on 16 vCPUs (AMD EPYC).", "a search for a step's saddles with the learned potential PET-MAD (113 atoms): 1,928 s on 16 vCPUs (AMD EPYC).", "rev-vdW-DF2 search for a saddle and its ends in our DFT code, with the learned potential PET-MAD choosing the steps, 2 runs (113 atoms): 582 to 4,000 s each on 16 vCPUs (AMD EPYC, Intel Xeon).", "rev-vdW-DF2 relaxation of a slab in our DFT code (108 atoms): 32 s on 16 vCPUs (AMD EPYC).", "rev-vdW-DF2 single point on a slab in our DFT code, with a search for lower electronic states, 3 runs (108 to 113 atoms): 27 to 455 s each on 16 vCPUs (AMD EPYC).", "r²SCAN+rVV10 single point on a slab in our DFT code, with a search for lower electronic states, 2 runs (108 to 113 atoms): 159 to 231 s each on 16 vCPUs (AMD EPYC).", "optB88-vdW single point on a slab in our DFT code, with a search for lower electronic states, 2 runs (108 to 113 atoms): 43 to 72 s each on 16 vCPUs (AMD EPYC).", "RPBE single point on a slab in our DFT code, with a search for lower electronic states, 2 runs (108 to 113 atoms): 38 to 75 s each on 16 vCPUs (AMD EPYC).", "searches for saddles and their ends with a learned potential, and not DFT (113 atoms): 11 s on one shared H100.", "rev-vdW-DF2 force constants of an adsorbate by finite differences in our DFT code (113 atoms): 698 s on 16 vCPUs (AMD EPYC)."]}